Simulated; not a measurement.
{"series": "Adatoms on Mo(110) under 3% of biaxial compression", "what_changes": "the adatom", "about": "These values are gathered from the members' own records, and the series may have further members that aren't given here. A pair of members is compared in the methods that have both. The methods disagree on it if two put it in opposite orders, each by more than any stated margin, and it's otherwise too close to tell if one is within that margin. Signs are counted likewise. A percentage is null where the mean size is within the margin. Agreement between methods doesn't show that they're right.", "quantities": [{"quantity": "barrier for hopping, in the easiest direction, in eV", "methods_and_checks": ["Plane-wave PAW in the DFT code. Sites and paths were searched on a learned potential that was corrected to each member's first method, and were converged in every semilocal one, while any hybrid's values are single points. A barrier for hopping is the highest saddle on the lowest route that was found from the adatom's lowest site to a copy of it, less that site's energy. On flat faces, mostly of metals, r²SCAN+rVV10's barriers have a median error of 26% against 87 measurements, which misses our mark of 20%. No strained, capped, alloyed or partly covered metal was among them."], "members": [{"member": "Al", "r²SCAN+rVV10": 0.491, "PBEsol": 0.458, "RPBE": 0.437}, {"member": "Ti", "r²SCAN+rVV10": 0.355, "PBEsol": 0.289, "RPBE": 0.315}, {"member": "Mn", "r²SCAN+rVV10": 0.261, "PBEsol": 0.297, "RPBE": 0.25}, {"member": "Co", "note": "Its own record lists a doubt.", "r²SCAN+rVV10": 0.364, "PBEsol": 0.559, "RPBE": 0.453}, {"member": "Ni", "r²SCAN+rVV10": 0.429, "PBEsol": 0.441, "RPBE": 0.384}, {"member": "Cu", "r²SCAN+rVV10": 0.248, "PBEsol": 0.253, "RPBE": 0.198}, {"member": "Mo", "r²SCAN+rVV10": 0.587, "PBEsol": 0.595, "RPBE": 0.561}, {"member": "Ru", "r²SCAN+rVV10": 0.759, "PBEsol": 0.781, "RPBE": 0.716}, {"member": "Ag", "r²SCAN+rVV10": 0.175, "PBEsol": 0.179, "RPBE": 0.131}, {"member": "Ta", "r²SCAN+rVV10": 0.507, "PBEsol": 0.494, "RPBE": 0.482}, {"member": "W", "r²SCAN+rVV10": 0.703, "PBEsol": 0.699, "RPBE": 0.668}, {"member": "Ir", "r²SCAN+rVV10": 0.837, "PBEsol": 0.848, "RPBE": 0.766}, {"member": "Pt", "r²SCAN+rVV10": 0.6, "PBEsol": 0.596, "RPBE": 0.516}, {"member": "Au", "r²SCAN+rVV10": 0.24, "PBEsol": 0.234, "RPBE": 0.17}], "agreement": {"margin": 0.02, "all methods": {"on_each_member's_sign": {"agree": 14, "disagree": 0}, "on_each_pair's_order": {"agree": 81, "disagree": 3, "too_close_to_tell": 7}}, "PBEsol against r²SCAN+rVV10": {"on_each_member's_sign": {"agree": 14, "disagree": 0}, "on_each_pair's_order": {"agree": 81, "disagree": 3, "too_close_to_tell": 7}, "mean_difference": 0.0119, "mean_absolute_difference_as_percent_of_the_mean_size": 6.4, "mean_absolute_difference_in_changes_between_members_as_percent_of_their_mean_size": 21.0}, "RPBE against r²SCAN+rVV10": {"on_each_member's_sign": {"agree": 14, "disagree": 0}, "on_each_pair's_order": {"agree": 84, "disagree": 1, "too_close_to_tell": 6}, "mean_difference": -0.0364, "mean_absolute_difference_as_percent_of_the_mean_size": 10.5, "mean_absolute_difference_in_changes_between_members_as_percent_of_their_mean_size": 16.1}}}, {"quantity": "adsorption energy, in eV", "methods_and_checks": ["Plane-wave PAW in the DFT code. Sites and paths were searched on a learned potential that was corrected to each member's first method, and were converged in every semilocal one, while any hybrid's values are single points. An adsorption energy is from the clean slab and the free atom, and is negative where the atom binds. Against 26 measured adsorption energies of metal atoms, nearly all on metals, r²SCAN+rVV10's median error is 26% (0.53 eV; always guessing the measured median gives 15%), and it binds too strongly in 21. That misses our mark of 10%."], "members": [{"member": "Al", "r²SCAN+rVV10": -4.123, "PBEsol": -4.155, "RPBE": -3.476}, {"member": "Ti", "r²SCAN+rVV10": -4.83, "PBEsol": -5.635, "RPBE": -4.675}, {"member": "Mn", "r²SCAN+rVV10": -3.317, "PBEsol": -3.711, "RPBE": -2.867}, {"member": "Co", "note": "Its own record lists a doubt.", "r²SCAN+rVV10": -4.2, "PBEsol": -5.234, "RPBE": -3.944}, {"member": "Ni", "r²SCAN+rVV10": -4.482, "PBEsol": -5.21, "RPBE": -4.103}, {"member": "Cu", "r²SCAN+rVV10": -3.738, "PBEsol": -3.731, "RPBE": -2.941}, {"member": "Mo", "r²SCAN+rVV10": -4.738, "PBEsol": -5.824, "RPBE": -4.614}, {"member": "Ru", "r²SCAN+rVV10": -6.168, "PBEsol": -7.175, "RPBE": -5.741}, {"member": "Ag", "r²SCAN+rVV10": -3.077, "PBEsol": -3.049, "RPBE": -2.265}, {"member": "Ta", "r²SCAN+rVV10": -6.969, "PBEsol": -7.615, "RPBE": -6.329}, {"member": "W", "r²SCAN+rVV10": -6.364, "PBEsol": -7.221, "RPBE": -5.98}, {"member": "Ir", "r²SCAN+rVV10": -7.377, "PBEsol": -8.106, "RPBE": -6.66}, {"member": "Pt", "r²SCAN+rVV10": -6.632, "PBEsol": -6.872, "RPBE": -5.67}, {"member": "Au", "r²SCAN+rVV10": -4.109, "PBEsol": -4.045, "RPBE": -3.124}], "agreement": {"margin": 0.02, "all methods": {"on_each_member's_sign": {"agree": 14, "disagree": 0}, "on_each_pair's_order": {"agree": 85, "disagree": 4, "too_close_to_tell": 2}}, "PBEsol against r²SCAN+rVV10": {"on_each_member's_sign": {"agree": 14, "disagree": 0}, "on_each_pair's_order": {"agree": 85, "disagree": 4, "too_close_to_tell": 2}, "mean_difference": -0.533, "mean_absolute_difference_as_percent_of_the_mean_size": 10.9, "mean_absolute_difference_in_changes_between_members_as_percent_of_their_mean_size": 30.2}, "RPBE against r²SCAN+rVV10": {"on_each_member's_sign": {"agree": 14, "disagree": 0}, "on_each_pair's_order": {"agree": 88, "disagree": 2, "too_close_to_tell": 1}, "mean_difference": 0.553, "mean_absolute_difference_as_percent_of_the_mean_size": 11.0, "mean_absolute_difference_in_changes_between_members_as_percent_of_their_mean_size": 20.3}}}]}